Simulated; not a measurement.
{"step": "RhCl(CO)2* → Rh(CO)2* + Cl*", "covered_by": "B*, 11 in the cell, or 10.3 a nm²", "face": "Rh(211)", "about": "Part of a network of reactions for the thermal atomic layer deposition of Rh on itself. The slab was cut from the crystal at rev-vdW-DF2's lattice (a = 3.811 Å), and is 8.4 Å thick, with its lowest 50% of atoms held. It has (111) terraces three atoms wide, between (100) steps. In rev-vdW-DF2's tests of this slab with Cl, CO and an adatom, a finer k-mesh than the energies' moved an energy of adsorption by up to 0.02 eV (1.3%), a wider cell (where the site was the same) by 0.006 eV (0.4%), and more held layers by 0.03 eV (1.7%), where the percentages are of those energies' mean size. The clean slab has no moment in rev-vdW-DF2, but r²SCAN+rVV10 has a magnetic state that is 2 meV an atom lower, which isn't used.", "method": "Plane-wave PAW DFT in our DFT code. rev-vdW-DF2 made the structures and vibrations, from starts that learned potentials proposed, and r²SCAN+rVV10, optB88-vdW and RPBE are single points on those structures. optB88-vdW is close kin to rev-vdW-DF2, so their agreement shows little. RPBE has no dispersion, so it binds large fragments too weakly, to the slab and to each other. A star marks what is adsorbed. Energies are electronic, with no zero-point energy unless they say so. PET-MAD ran with D3 dispersion. The slab is Rh72, with its lowest 36 atoms held, in a cell of 1.07 nm² by 25 Å, with a dipole correction. Its k-mesh is 2×2 shifted for structures and 3×3 for energies, which are extrapolated from a Gaussian smearing of 0.2 eV. Each energy had a search for lower electronic states. rev-vdW-DF2's also tested for a magnet, and the other methods have spin only where it found one. In a bond or a structure the slab's atoms are marked (s) and the layer's (l), and z is from the slab's highest atom under the layer alone. Atoms count as bonded within 1.22 times the sum of their covalent radii plus 0.1 Å, and hollows of different stacking aren't told apart. Wavenumbers are with the slab held still, so by the reduced mass the stretch of a bond to one of its atoms is too low, by up to about half where that atom is much the lighter. The layer is held still too, so the stretch of a heavy atom's bond to one of its light atoms can be several times too low. The layer serves as the surface. Its atoms stay near their places in the lowest arrangement found in which all touch the slab, and none of the slab's moves by over about 1.8 Å. Each energy is taken against that layer alone. Whatever the equation names is added to the whole layer. Whether such a layer would form, or last at a process's temperature, isn't tested here. Each reactant and product is at its lowest found, in a cell of its own with the whole layer.", "the_layer_alone_in_rev-vdW-DF2": {"copies_by_their_bonds": {"B to 5 Rh": 11}, "copies_under_a_slab_atom": 5, "it_rebuilds_the_face": "It moves atoms of the slab by up to about 1.4 Å."}, "search": "The learned potential PET-MAD began 18 scans and 40 guesses with the bonds half made, and refined the lowest. DFT tried 3 of its lowest paths, and a lower one may exist. Moves between sites are taken to be faster than the step.", "known_errors": ["Against 15 barriers of small molecules on Ru, Rh, Ir and NiAl, derived from measurements (three are those of functionals that match molecular beams, one of them RPBE), the mean absolute error was 0.41 eV (46% of the mean size) in rev-vdW-DF2, 0.50 (55%) in r²SCAN+rVV10, 0.35 (39%) in optB88-vdW and 0.16 (18%) in RPBE. On average rev-vdW-DF2 put the 7 from the gas 0.56 eV (77%) too low, the 5 splittings on the surface 0.29 eV (31%) too low and the 3 recombinations 0.28 eV (22%) too high. In rev-vdW-DF2, 29 differences between them of over 0.2 eV (0.87 on average) were 58% off, and 86% had the right sign. So rev-vdW-DF2 missed our pass mark (0.2 eV and 25%, with differences under 50% off and 85% right in sign). RPBE met it. Trends between faces are barely tested. No measured case had a halogen, a precursor or a large ligand, or was on Mo or a silicide.", "In all 26 whole reactions that were checked against tabulated enthalpies (of metal halides, carbonyls and RuO₄), all four methods put the way from the gaseous precursor to the film too far uphill, by a mean 1.6 to 1.9 eV a molecule (47% to 57% of the mean size). Their spread doesn't show this error, and how it's shared among the steps is unknown.", "That check is of clean faces. Among spectators only two values were checked, water's binding among O on Ru and CO's barrier to burning among O on Rh (with 0.44 of a layer, against the measured 0.5), and the mean absolute error was 0.18 eV (20% of the mean size) in rev-vdW-DF2, 0.33 (37%) in r²SCAN+rVV10, 0.18 (21%) in optB88-vdW and 0.27 (30%) in RPBE. These are too few for a pass.", "A lower arrangement may exist. A fragment that is no step's reactant has seldom had such a start.", "Of 161 random states and tops on covered faces, a search twice as long from another seed found one lower by over 0.1 eV for 29 (18%), by 1.12 eV at most, and only a higher one for 25. It found one for 1 of the 2 that had none.", "In 14 random cases with no spin in the narrower cells, VASP's r²SCAN+rVV10 gave the saddles' heights over their two ends within 0.008 eV of this program's on average (1.0% of their mean size), and 0.04 eV at worst."], "outcome": "The top is a saddle that was converged on DFT's forces, with a negative curvature along its mode. DFT relaxations from its two sides gave the structures before and after it. Those could stop at 0.05 eV/Å, so either may be a shelf and no true minimum.", "top_above_the_reactants_eV": {"covered": {"rev-vdW-DF2": 0.32, "r²SCAN+rVV10": 0.27, "optB88-vdW": 0.34, "RPBE": 0.33, "range": "0.07 eV, 22% of their mean size (0.07 eV without RPBE)"}}, "top_above_the_free_molecule_eV": {"covered": {"rev-vdW-DF2": -3.72, "r²SCAN+rVV10": -4.22, "optB88-vdW": -3.65, "RPBE": -2.19, "range": "2.03 eV, 59% of their mean size (0.57 eV without RPBE)", "signs": "agree"}}, "rates": {"about": "By transition-state theory, at kT/h over the highest in free energy of the top and the two sides, with no tunnelling, diffusion or count of equivalent paths. Where two fragments meet, a constant is per site, and is to be multiplied by both coverages. The adsorbate's atoms vibrate harmonically on a rigid slab, with imaginary modes and those under 50 cm⁻¹ raised to that, which understates the entropy of what is loosely bound. They leave out the layer's own vibrations and the entropy of its arrangements. The products apart have no energy here, so no rise to them is counted.", "°C": [200, 300, 400], "forward": {"rev-vdW-DF2_zero_point_change_to_the_top_eV": -0.01, "rev-vdW-DF2_prefactor_over_the_top_at_300_°C_per_s": "3.5e+12", "log10_rate_constant_per_s": {"rev-vdW-DF2": [9.2, 9.8, 10.2], "r²SCAN+rVV10": [9.8, 10.3, 10.6], "optB88-vdW": [9.1, 9.7, 10.1], "RPBE": [9.2, 9.8, 10.2], "range": [0.7, 0.6, 0.5], "range_without_RPBE": [0.7, 0.6, 0.5]}}, "from_the_gas": {"about": "Of an ideal gas that is trapped at every collision, and then either leaves or takes this step, on 15 sites a nm².", "collisions_per_site_and_s_at_10_Pa": [5800.0, 5300.0, 4900.0], "log10_chance_per_collision": {"rev-vdW-DF2": [0.0, 0.0, 0.0], "r²SCAN+rVV10": [0.0, 0.0, 0.0], "optB88-vdW": [0.0, 0.0, 0.0], "RPBE": [0.0, 0.0, 0.0], "range": [0.0, 0.0, 0.0], "range_without_RPBE": [0.0, 0.0, 0.0]}}}, "in_rev-vdW-DF2": {"apart": {"RhCl(CO)2*": "Rh to 1 B and 3 Rh; C to 1 Rh (×2); Cl to 2 Rh"}, "along_the_path": {"before": {"eV_against_the_top_on_the_structures_mesh": -0.21, "parting_Rh1–Cl6_Å": 2.44, "bonded": "Rh to 1 B and 3 Rh; C to 1 Rh (×2); Cl to 2 Rh"}, "top": {"eV_against_the_top_on_the_structures_mesh": 0.0, "parting_Rh1–Cl6_Å": 3.17, "bonded": "Rh to 1 B and 3 Rh; C to 1 Rh (×2); Cl to 3 Rh"}, "after": {"eV_against_the_top_on_the_structures_mesh": -0.01, "parting_Rh1–Cl6_Å": 3.53, "bonded": "Rh to 1 B and 3 Rh; C to 1 Rh (×2); Cl to 3 Rh"}}, "at_the_top": {"bonds_to_the_slab_Å": {"Rh1–B(l)": [2.03], "Rh1–Rh(s)": [2.7, 2.71, 2.94], "C2–Rh(s)": [1.99], "C4–Rh(s)": [1.96], "Cl6–Rh(s)": [2.43, 2.49, 2.75]}, "own_bonds_Å": {"Rh1–C2": 2.01, "C2–O3": 1.18, "Rh1–C4": 2.06, "C4–O5": 1.18}, "bader_charge_e": -0.71, "bader_charges_e": {"Rh1": 0.21, "C2": 0.83, "O3": -1.08, "C4": 0.85, "O5": -1.08, "Cl6": -0.45}, "work_function_eV": {"the_layer_alone": 5.19, "with_it": 5.45}, "wavenumbers_cm-1": "55i 45 62 83 100 127 193 194 204 231 347 375 379 397 425 462 1813 1842", "structure_Å": "Rh1 0.00 0.00 1.72; C2 -2.00 -0.04 1.93; O3 -2.61 0.09 2.93; C4 0.15 -2.05 1.84; O5 0.23 -2.67 2.84; Cl6 2.78 1.52 1.96; Rh(s) 1.39 1.94 0.01; Rh(s) 0.14 -1.98 -0.11; Rh(s) -2.05 -0.32 -0.04; B(l) 0.09 0.23 -0.29; Rh(s) 3.48 0.05 0.06; Rh(s) 4.01 2.81 -0.13"}}, "notes": ["On the clean face's lowest proposed path DFT found no saddle, as it only falls towards the products, so there is no top to compare."], "doubts": ["Some of these results are doubtful; see the notes after them."], "notes_on_the_results": {"doubts": ["On PET-MAD 36 of 112 starts of RhCl(CO)2* broke up, so it may split as it lands. Its state is only the lowest that stayed whole.", "In rev-vdW-DF2 2 of 5 starts of RhCl(CO)2* on the clean face didn't stay as they were. The lowest of those became Rh(CO)2* + Cl*, 0.30 eV below the given state, which may be short-lived.", "On PET-MAD 28 of 112 starts of RhCl(CO)2* on the clean face broke up, so it may split as it lands. Its state is only the lowest that stayed whole."]}, "run_times": ["a search for a fragment's layers with the learned potential PET-MAD (97 atoms): 4,499 s on 16 vCPUs (AMD EPYC).", "anneals by molecular dynamics, and relaxations with a learned potential, and not DFT (83 atoms): 64 s on one shared H100.", "relaxations with a learned potential, and not DFT (83 atoms): 1 s on one shared H100.", "rev-vdW-DF2 relaxation of a slab in our DFT code, 5 runs (83 atoms): 80 to 154 s each on 16 vCPUs (AMD EPYC).", "rev-vdW-DF2 single point on a slab in our DFT code, with a search for lower electronic states, 3 runs (83 to 89 atoms): 66 to 1,068 s each on 16 vCPUs (AMD EPYC, Intel Xeon).", "a search for a fragment's poses with the learned potential PET-MAD (89 atoms): 1,598 s on 16 vCPUs (AMD EPYC).", "a search for a step's saddles with the learned potential PET-MAD (89 atoms): 758 s on 16 vCPUs (Intel Xeon).", "rev-vdW-DF2 search for a saddle and its ends in our DFT code, with the learned potential PET-MAD choosing the steps (89 atoms): 955 s on 16 vCPUs (AMD EPYC).", "r²SCAN+rVV10 single point on a slab in our DFT code, with a search for lower electronic states, 2 runs (83 to 89 atoms): 211 to 420 s each on 16 vCPUs (AMD EPYC, Intel Xeon).", "optB88-vdW single point on a slab in our DFT code, with a search for lower electronic states, 2 runs (83 to 89 atoms): 74 to 122 s each on 16 vCPUs (AMD EPYC, Intel Xeon).", "RPBE single point on a slab in our DFT code, with a search for lower electronic states, 2 runs (83 to 89 atoms): 47 to 69 s each on 16 vCPUs (AMD EPYC).", "rev-vdW-DF2 force constants of an adsorbate by finite differences in our DFT code (89 atoms): 576 s on 16 vCPUs (AMD EPYC)."]}